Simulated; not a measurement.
{"film": "amorphous InGaZnO₄ of low density (4.75 g/cm³)", "defect": "one added H", "method": "Plane-wave PAW DFT in VASP 6.6.1, with the potentials In_d, Ga_d_GW, Zn, O and H, at 450 eV, in a periodic amorphous cell of about 72 metal atoms, made self-consistent at the one k-point (¼, ¼, ¼). Each run begins with a rough one in PBEsol, which in a charged cell gives a BRMIX warning, as it starts from neutral atoms. Every run is a single point at a structure that r²SCAN relaxed in our DFT code, in a cell that a learned potential had quenched. A defect's structure is a minimum from a search about one site. It needn't be the lowest there, nor its charge the stable one. The cell has one defect for about 100 O, and a uniform background cancels any charge. Its O are matched to the perfect film's by the least movement, which also names any vacant site, and a distance from the defect is from the nearest of that site and its H. r²SCAN and LAK are meta-GGAs, and HSE06 is a screened hybrid. A shift is a core electron's binding energy, as XPS sees it, less its element's mean in the perfect cell. An initial-state shift has no hole, and is that of the depth of r²SCAN's 1s level, for the metals too. A shift with the hole comes from the cost in total energy of taking an electron from one atom's O 1s, In 3d, Ga 2p or Zn 2p shell and out of the cell, while the valence electrons relax, without spin, and the atoms and the other core electrons are held. That cost less the 1s level's depth is set against its mean over eight O, or two atoms of that metal, drawn at random from the perfect cell, and the difference is added to the initial-state shift. A defect's cell is aligned with the perfect one on the levels of the half of the atoms that lie furthest from the defect. The atoms described are any hydroxyl's O, the nearest metal to any H on metal and, where electrons are trapped, the nearby metal or pair of metals whose spheres gain most s electrons in r²SCAN. Beside an H, those must also match the metals that hold the electrons in our DFT code. If that leaves no O or no metal, the most changed one is added, which is that within 4 Å whose 1s level the defect moves most, up or down. In, Ga and Zn count as bonded to O within 2.65, 2.35 and 2.5 Å, and to H within 2.45, 2.2 and 2.25, and H to O within 1.3.", "film's_making": "The film is modelled by 8 cubic, periodic and stoichiometric cells of 168 atoms, with no surface and no hydrogen of their own. A learned potential cooled each from a melt, at 10 K/ps from 1,900 to 700 K, in a swollen box that it then released, which left it less dense, with wider voids. r²SCAN relaxed the cells to zero pressure, though a cube keeps a shear stress of about 1 GPa, and aged them: it put a vacancy (neutral, and +2) or a proton at each O, or a hydride beside each metal atom, relaxed, undid that and relaxed again, and kept any form that was over 0.04 eV lower with no O–O or metal–metal bond. A wider search can still find lower ones. A sputtered or ALD film isn't made so, and its structure may differ.", "known_errors": "An initial-state shift can have the wrong sign beside a defect: in our first 450 or so defects, r²SCAN's hole added 0.4 to 1.0 eV at a hydroxyl, and took 0.3 to 1.0 eV from a metal with trapped electrons, 0.2 ± 0.1 from a hydride's metal and 0.1 ± 0.2 from an O beside a vacancy. Beside a charged defect that was alone, with no free carriers, the shifts would be roughly 0.2 eV higher for each positive charge and lower for each negative one, which can be 100% of them, and that isn't added. The few drawn atoms leave the zero of the shifts with a hole unsure by about 0.04 eV, or 8% of a shift of 0.5 eV. In five defects' cells, a cutoff of 600 eV or four k-points moved r²SCAN's shifts by at most 0.01 eV, or 2% of their mean size. Between gases, such shifts were within about 5% of those of PySCF with all electrons, though each metal had only two or three gases. No larger cell was tried, and no second code has repeated a film.", "lab_check": "Against hydroxyls' measured O 1s shifts in eight crystalline hydroxides and oxyhydroxides, r²SCAN's were 14% (0.16 eV) off on average, mostly too small, which passes our bar of 25%. LAK's and HSE06's were 12% off. In amorphous InGaZnO₄, ZnGa₂O₄ and ZnAl₂O₄, seven separations of O 1s from a metal's line, less the same in that metal's own oxide, were 92% (0.23 eV) off in r²SCAN, which misses that bar, though the sources themselves scatter by 0.1 to 0.3 eV. The shifts of metal–metal bonds in GaSe and InSe had the right sign and were 33% too small, but are too few for a test. No shift at a vacancy or a hydride was checked.", "series": "XPS shifts: added H atoms in amorphous InGaZnO₄ of low density (4.75 g/cm³)", "cell": {"name": "cell 6, site 152", "atoms_with_no_defect": "In24 Ga24 Zn24 O96", "side_Å": 13.84, "film's_density_g/cm³": 4.75}, "charge": "−1", "hydrogen_is": "a hydroxyl", "atoms_within_4_Å_of_the_defect_or_described_below,_by_their_numbers_in_this_cell,_xyz_in_Å": "H 168: 0.00 0.00 0.00; O 137: 0.25 0.51 -0.79; O 100: -0.54 -0.36 1.82; O 97: -2.20 -0.62 -0.50; Zn 60: -1.12 -0.24 -2.04; In 10: 0.97 1.15 2.07; In 19: -2.34 0.56 1.26; O 152: -1.65 2.22 0.23; In 9: 2.37 0.78 -1.23; Ga 43: -0.49 2.46 -1.39; Zn 64: -1.06 -2.32 1.36; O 117: 2.60 1.08 0.92; O 74: 2.20 -1.29 -1.91; O 134: 1.35 2.74 -1.42; O 105: -1.38 1.54 -2.80; O 125: -0.89 -3.51 -0.13; O 144: -0.78 -1.78 -3.08; O 153: -0.12 2.65 2.88; O 135: 1.54 -0.10 3.63; In 5: 2.74 1.28 -4.12", "about_this_form": ["A wider search in r²SCAN has since found a lower form at this site and charge.", "Its H is bonded as at charge +1, and metals nearby trap the two further electrons. Except in Ga-rich films with no In, such forms nearly always lie over their site's form at +1 in HSE06, even with the Fermi level at the conduction edge.", "The film doesn't go back once this defect is undone, so its changes include a lasting rearrangement."], "atoms": [{"line": "O 1s of atom 137", "is": "a hydroxyl's O", "neighbours_(and_how_many_O_each_metal_has)": "Zn at 2.00 Å (4 O), Ga at 2.17 Å (5 O), In at 2.17 Å (5 O); H at 0.977 Å", "from_the_defect_Å": 0.98, "in_the_perfect_film": "Ga at 1.85 Å (4 O), Zn at 2.01 Å (4 O), In at 2.09 Å (5 O)", "moved_from_there_Å": 0.68, "initial-state_shift_in_r²SCAN_eV": 0.64, "of_which_the_change_from_the_perfect_film_eV": 0.22, "shift_with_the_hole_eV": {"r²SCAN": 1.29, "LAK": 1.4, "HSE06": 1.3}}, {"line": "In 3d of atom 5", "is": "a metal with a share of the trapped electrons", "neighbours": "O at 2.06, 2.13 and 2.22 Å; nearest metal Zn at 2.92 Å", "from_the_defect_Å": 5.11, "in_the_perfect_film": "O at 2.00, 2.02, 2.10 and 2.12 Å; nearest metal Zn at 3.23 Å", "moved_from_there_Å": 0.46, "s_electrons_gained_in_r²SCAN": 0.15, "initial-state_shift_in_r²SCAN_eV": 0.2, "of_which_the_change_from_the_perfect_film_eV": -0.38, "shift_with_the_hole_eV": {"r²SCAN": -0.49, "LAK": -0.47, "HSE06": -0.53}}], "other_atoms_within_4_Å": {"columns": "the atom (and its neighbours), its distance from the defect in Å, its initial-state shift in r²SCAN, and the change in that from the perfect film, in eV", "rows": ["O 100 (In2GaZn) 1.93 0.14 -0.02", "O 97 (InGaZn) 2.34 -0.16 -0.07", "Zn 60 (4 O) 2.34 -0.05 -0.24", "In 10 (4 O) 2.56 0.21 -0.02", "In 19 (5 O) 2.72 0.63 0.18", "O 152 (InGa2) 2.78 0.38 -0.11", "In 9 (5 O) 2.78 0.02 -0.02", "Ga 43 (5 O, was 4 O) 2.87 0.47 -0.14", "Zn 64 (4 O) 2.89 -0.15 0.09", "O 117 (In3) 2.96 0.00 -0.28", "O 74 (In2Ga) 3.18 -0.36 -0.45", "O 134 (InGaZn, was In3Zn) 3.37 -0.11 -0.75", "O 105 (Ga2Zn) 3.48 0.28 0.05", "O 125 (In2Zn) 3.62 -0.33 0.00", "O 144 (In3Zn) 3.64 0.47 -0.10", "O 153 (InZn2) 3.92 0.08 -0.04", "O 135 (In2Ga) 3.94 -0.12 0.13"]}, "initial-state_shifts_in_r²SCAN_of_the_cell's_95_O_other_than_a_hydroxyl's": {"mean_change_from_the_perfect_film_of_the_11_within_4_Å_eV": -0.15, "greatest_eV": {"here": 1.02, "at_the_same_sites_in_the_perfect_film": 1.05}, "number_over_+0.8_eV": {"here": 1, "at_the_same_sites_in_the_perfect_film": 2}}, "rough_addition_to_the_shifts_beside_the_defect_if_it_were_alone,_with_no_background_or_free_carriers,_as_a_point_charge_in_the_film's_calculated_static_permittivity_eV": -0.31, "mean_seconds_for_one_hole_on_16_vCPUs,_with_the_last_two_starting_from_r²SCAN's_orbitals": {"the start in PBEsol": 247, "r²SCAN": 496, "LAK": 614, "HSE06": 2871}, "run_times": ["r²SCAN ground state, with core levels and field gradients, in VASP, 2 runs (168 to 169 atoms): 886 to 1,453 s each on 16 vCPUs (AMD EPYC, Intel Xeon).", "single points with a core hole in r²SCAN, then LAK, then HSE06, in VASP, 2 runs (169 atoms): 3,015 to 5,445 s each on 16 vCPUs (AMD EPYC, Intel Xeon).", "LAK ground state, with core levels and field gradients, in VASP (169 atoms): 772 s on 16 vCPUs (Intel Xeon).", "HSE06 ground state, with core levels and field gradients, in VASP (169 atoms): 3,951 s on 16 vCPUs (Intel Xeon)."]}